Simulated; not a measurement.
{"formula": "MgZr2Pd2Zn2", "space_group": "C2/m", "property": "plasma frequency and Fermi velocity", "method": {"name": "r²SCAN", "program": "The DFT code and BoltzTraP2 26.3.1", "known_error": "In our tests on 28 metals, its plasma frequencies missed the measured ones by 13% in the median and were mostly too high, most of all in the magnets Fe and FeSn, at 1.7 and 2.6 times the measured."}, "notes": ["BoltzTraP2 interpolated the bands from 518 irreducible k-points. The sums over the Fermi surface are at 300 K, without spin–orbit coupling. The plasma frequency is Drude's, unscreened. All electrons are taken to have one mean free path λ, which isn't calculated. Correlations that make electrons heavier are left out."], "values": {"plasma_frequency_eV": 3.51, "rms_fermi_velocity_1e5_m_per_s": 3.75, "resistivity_times_mean_free_path_1e-16_ohm_m2": 17.1, "lowest_plasma_frequency_eV": 3.14, "highest_plasma_frequency_eV": 3.69, "resistivity_times_mean_free_path_along_best_axis_1e-16_ohm_m2": 15.8, "resistivity_times_mean_free_path_along_worst_axis_1e-16_ohm_m2": 19.5}, "structure": {"cell": {"a": 9.189, "b": 4.396, "c": 6.378, "beta": 109.17}, "sites": [["Mg", "2a", 0, 0, 0], ["Zr", "4i", 0.3583, 0, 0.2438], ["Pd", "4i", 0.3494, 0, 0.7966], ["Zn", "4i", 0.1146, 0, 0.4397]], "relaxed_in": "r²SCAN", "starting_structure": "a calculated one from the Alexandria database"}, "ground_state": {"method": "r²SCAN", "program": "dft", "energy_above_hull_meV_per_atom": 54, "magnetic_order": "none"}, "notes_on_the_results": {"notes": ["The plasma frequency is 3.69 eV along b, 3.65 at 18° from c and 3.14 at 18° from the normal to the bc plane, with a root mean square of 3.51. On their own k-mesh, these sums have 0.58 states per eV and atom at the Fermi level.", "The resistivity times λ is 15.8 × 10⁻¹⁶ Ω m² at 5° from c, 16.4 along b and 19.5 at 5° from the normal to the bc plane, with a harmonic mean of 17.1."]}, "run_times": {"this_property": ["r²SCAN single point with band energies, 3 runs (7 atoms, 405 k-points): from 9 s (bands at 164 k-points) to 12 s (bands at 320 k-points) on 16 vCPUs (AMD EPYC), summing to 32 s.", "BoltzTraP2, band interpolation and Boltzmann transport, 2 runs (7 atoms): 4 s (4 bands, 164 irreducible k-points) and 6 s (5 bands, 518 irreducible k-points) on 4 vCPUs (AMD EPYC).", "Together these used 9.2 vCPU-minutes."]}}